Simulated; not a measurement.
{"step": "IrCl(CO)3* → IrCl(CO)2* + CO*", "covered_by": "O*, 8 in the cell, or 7.8 a nm²", "face": "Ir(111)", "about": "Part of a network of reactions for the thermal atomic layer deposition of Ir on itself. The slab was cut from the crystal at rev-vdW-DF2's lattice (a = 3.859 Å), and is 11.1 Å thick, with its lowest 67% of atoms held. In rev-vdW-DF2's tests of this slab with Cl, CO and an adatom, a finer k-mesh than the energies' moved an energy of adsorption by up to 0.02 eV (1.0%), a wider cell (where the site was the same) by 0.05 eV (2.3%), and more held layers by 0.06 eV (2.9%), where the percentages are of those energies' mean size.", "method": "Plane-wave PAW DFT in our DFT code. rev-vdW-DF2 made the structures and vibrations, from starts that learned potentials proposed, and r²SCAN+rVV10, optB88-vdW and RPBE are single points on those structures. optB88-vdW is close kin to rev-vdW-DF2, so their agreement shows little. RPBE has no dispersion, so it binds large fragments too weakly, to the slab and to each other. A star marks what is adsorbed. Energies are electronic, with no zero-point energy unless they say so. PET-MAD ran with D3 dispersion. The slab is Ir96, with its lowest 64 atoms held, in a cell of 1.03 nm² by 27.5 Å, with a dipole correction. Its k-mesh is 2×2 shifted for structures and 3×3 shifted for energies, which are extrapolated from a Gaussian smearing of 0.2 eV. Each energy had a search for lower electronic states. rev-vdW-DF2's also tested for a magnet, and the other methods have spin only where it found one. In a bond or a structure the slab's atoms are marked (s) and the layer's (l), and z is from the slab's highest atom under the layer alone. Atoms count as bonded within 1.22 times the sum of their covalent radii plus 0.1 Å, and hollows of different stacking aren't told apart. Wavenumbers are with the slab held still, so by the reduced mass the stretch of a bond to one of its atoms is too low, by up to about half where that atom is much the lighter. The layer is held still too, so the stretch of a heavy atom's bond to one of its light atoms can be several times too low. The layer's copies are spectators, and whatever the equation names is added to them. Every structure has that same count, which stay whole on the slab but are arranged anew, and its energy is taken against the layer alone, as its own search arranged it, which needn't be the lowest way. What is added can squeeze the spectators into the rest of a small cell, which can cost more than on a wide face at this coverage. Only a metal atom that is added, bare or in a complex, may bond to spectators, and not if one of its ligands is their like. Any other bond to one counts as another species, and so as another step. Whether such a layer would form, or last at a process's temperature, isn't tested here. Each reactant and product is at its lowest found, in a cell of its own with the whole layer. But IrCl(CO)3* was sought by landing the free molecule, so a lower form may lie behind a barrier. A path may pass through such a form, and the values still count from the given one.", "the_layer_alone_in_rev-vdW-DF2": {"copies_by_their_bonds": {"O to 3 Ir": 8}}, "search": "The learned potential PET-MAD began 18 scans and 40 guesses with the bonds half made, tried tops in 64 further arrangements of the spectators, and refined the lowest. DFT tried 2 of its lowest paths, and a lower one may exist. Moves between sites, of the spectators too, are taken to be faster than the step.", "known_errors": ["Against 15 barriers of small molecules on Ru, Rh, Ir and NiAl, derived from measurements (three are those of functionals that match molecular beams, one of them RPBE), the mean absolute error was 0.41 eV (46% of the mean size) in rev-vdW-DF2, 0.50 (55%) in r²SCAN+rVV10, 0.35 (39%) in optB88-vdW and 0.16 (18%) in RPBE. On average rev-vdW-DF2 put the 7 from the gas 0.56 eV (77%) too low, the 5 splittings on the surface 0.29 eV (31%) too low and the 3 recombinations 0.28 eV (22%) too high. In rev-vdW-DF2, 29 differences between them of over 0.2 eV (0.87 on average) were 58% off, and 86% had the right sign. So rev-vdW-DF2 missed our pass mark (0.2 eV and 25%, with differences under 50% off and 85% right in sign). RPBE met it. Trends between faces are barely tested. No measured case had a halogen, a precursor or a large ligand, or was on Mo or a silicide.", "In all 26 whole reactions that were checked against tabulated enthalpies (of metal halides, carbonyls and RuO₄), all four methods put the way from the gaseous precursor to the film too far uphill, by a mean 1.6 to 1.9 eV a molecule (47% to 57% of the mean size). Their spread doesn't show this error, and how it's shared among the steps is unknown.", "That check is of clean faces. Among spectators only two values were checked, water's binding among O on Ru and CO's barrier to burning among O on Rh (with 0.44 of a layer, against the measured 0.5), and the mean absolute error was 0.18 eV (20% of the mean size) in rev-vdW-DF2, 0.33 (37%) in r²SCAN+rVV10, 0.18 (21%) in optB88-vdW and 0.27 (30%) in RPBE. These are too few for a pass.", "A lower arrangement may exist. A fragment that is no step's reactant has seldom had such a start.", "Of 161 random states and tops on covered faces, a search twice as long from another seed found one lower by over 0.1 eV for 29 (18%), by 1.12 eV at most, and only a higher one for 25. It found one for 1 of the 2 that had none.", "In 14 random cases with no spin in the narrower cells, VASP's r²SCAN+rVV10 gave the saddles' heights over their two ends within 0.008 eV of this program's on average (1.0% of their mean size), and 0.04 eV at worst."], "outcome": "The top is a saddle that was converged on DFT's forces, with a negative curvature along its mode. DFT relaxations from its two sides gave the structures before and after it. Those could stop at 0.05 eV/Å, so either may be a shelf and no true minimum.", "top_above_the_reactants_eV": {"covered": {"rev-vdW-DF2": 0.38, "r²SCAN+rVV10": 0.37, "optB88-vdW": 0.38, "RPBE": 0.4, "range": "0.03 eV, 8% of their mean size (0.01 eV without RPBE)"}, "clean": {"rev-vdW-DF2": 0.02, "r²SCAN+rVV10": 0.02, "optB88-vdW": 0.03, "RPBE": 0.02}}, "top_above_the_free_molecule_eV": {"covered": {"rev-vdW-DF2": -1.58, "r²SCAN+rVV10": -2.15, "optB88-vdW": -1.5, "RPBE": 0.35, "range": "2.50 eV, 179% of their mean size (0.65 eV without RPBE)", "signs": "differ, but only by RPBE's"}, "clean": {"rev-vdW-DF2": -3.31, "r²SCAN+rVV10": -3.93, "optB88-vdW": -3.21, "RPBE": -1.54}}, "rise_of_the_top_from_the_clean_face_eV": {"rev-vdW-DF2": 1.73, "r²SCAN+rVV10": 1.78, "optB88-vdW": 1.71, "RPBE": 1.88, "range": "0.17 eV, 10% of their mean size (0.07 eV without RPBE)", "signs": "agree"}, "entrance": "PET-MAD pressed the molecule through the layer onto the slab and lifted it off in several ways, and DFT relaxed only the highest point of the lowest one or two, with the height of its centre held and springs that keep its bonds from stretching far, which can raise it. A point whose layer then moved by over 0.8 Å is passed over, so the easiest way in may be lower. It lay 3.7 Å from the slab, and at -0.52 eV against the free molecule in rev-vdW-DF2. So no clear barrier over the gas was seen, but the potential may hide one further in.", "rates": {"about": "By transition-state theory, at kT/h over the highest in free energy of the top and the two sides, with no tunnelling, diffusion or count of equivalent paths. Where two fragments meet, a constant is per site, and is to be multiplied by both coverages. The adsorbate's atoms vibrate harmonically on a rigid slab, with imaginary modes and those under 50 cm⁻¹ raised to that, which understates the entropy of what is loosely bound. They leave out the layer's own vibrations and the entropy of its arrangements. The products apart have no energy here, so no rise to them is counted.", "°C": [200, 300, 400], "forward": {"rev-vdW-DF2_zero_point_change_to_the_top_eV": -0.01, "rev-vdW-DF2_prefactor_over_the_top_at_300_°C_per_s": "3.3e+12", "log10_rate_constant_per_s": {"rev-vdW-DF2": [8.6, 9.3, 9.8], "r²SCAN+rVV10": [8.7, 9.4, 9.8], "optB88-vdW": [8.6, 9.3, 9.8], "RPBE": [8.3, 9.1, 9.6], "range": [0.4, 0.3, 0.2], "range_without_RPBE": [0.1, 0.1, 0.0]}}, "from_the_gas": {"about": "Of an ideal gas that is trapped at every collision, and then either leaves or takes this step, on 15 sites a nm². It assumes a free way to where the path begins, which may be a ready hole in the layer, so the real chance may be orders of magnitude lower.", "collisions_per_site_and_s_at_10_Pa": [4600.0, 4200.0, 3800.0], "log10_chance_per_collision_if_the_way_in_is_free": {"rev-vdW-DF2": [0.0, 0.0, 0.0], "r²SCAN+rVV10": [0.0, 0.0, 0.0], "optB88-vdW": [0.0, 0.0, 0.0], "RPBE": [-10.1, -9.3, -8.7], "range": [10.1, 9.3, 8.7], "range_without_RPBE": [0.0, 0.0, 0.0]}}}, "in_rev-vdW-DF2": {"apart": {"IrCl(CO)3*": "Ir to 3 Ir; C to 1 Ir; Cl to 1 Ir"}, "along_the_path": {"before": {"eV_against_the_top_on_the_structures_mesh": -0.27, "parting_Ir1–C2_Å": 2.04, "bonded": "Ir to 3 Ir; C to 1 Ir; Cl to 1 Ir"}, "top": {"eV_against_the_top_on_the_structures_mesh": 0.0, "parting_Ir1–C2_Å": 3.0, "bonded": "Ir to 3 Ir; C to 1 Ir; Cl to 1 Ir"}, "after": {"eV_against_the_top_on_the_structures_mesh": -0.13, "parting_Ir1–C2_Å": 3.23, "bonded": "Ir to 3 Ir; C to 2 Ir; Cl to 1 Ir"}}, "at_the_top": {"bonds_to_the_slab_Å": {"Ir1–Ir(s)": [2.61, 2.61, 2.7], "C2–Ir(s)": [1.89], "Cl8–Ir(s)": [2.42]}, "own_bonds_Å": {"C2–O3": 1.16, "Ir1–C4": 1.9, "C4–O5": 1.15, "Ir1–C6": 1.89, "C6–O7": 1.15, "Ir1–Cl8": 2.48}, "bader_charge_e": 0.04, "bader_charges_e": {"Ir1": 0.59, "C2": 0.92, "O3": -1.06, "C4": 1.01, "O5": -1.07, "C6": 1.01, "O7": -1.06, "Cl8": -0.3}, "work_function_eV": {"the_layer_alone": 6.22, "with_it": 5.96}, "wavenumbers_cm-1": "78i 53 58 61 81 86 91 100 129 149 204 238 278 396 422 441 457 470 472 485 514 1955 2016 2066", "to_the_nearest_spectators_Å": ["C2–O(l) 3.08", "C2–O(l) 3.12", "Ir1–O(l) 3.13"], "structure_Å": "Ir1 0.00 0.00 2.16; C2 2.43 -1.72 1.80; O3 2.80 -2.00 2.86; C4 -0.37 -1.39 3.40; O5 -0.58 -2.25 4.12; C6 1.08 0.99 3.36; O7 1.76 1.60 4.05; Cl8 -2.13 1.25 2.36; Ir(s) 1.61 -1.01 0.24; Ir(s) 0.30 1.34 -0.06; Ir(s) -1.04 -0.95 -0.04; Ir(s) -2.42 1.39 -0.04; O(l) 4.41 0.58 1.27; O(l) 4.32 -4.14 1.27; O(l) -2.44 -1.74 1.24"}}, "doubts": ["Some of these results are doubtful; see the notes after them."], "notes_on_the_results": {"doubts": ["On PET-MAD 22 of 64 starts of IrCl(CO)3* on the clean face broke up, so it may split as it lands. Its state is only the lowest that stayed whole."]}, "run_times": ["a search for a fragment's layers with the learned potential PET-MAD (114 atoms): 1,346 s on 16 vCPUs (AMD EPYC).", "anneals by molecular dynamics, and relaxations with a learned potential, and not DFT (104 atoms): 141 s on one shared H100.", "relaxations with a learned potential, and not DFT (104 atoms): 1 s on one shared H100.", "rev-vdW-DF2 relaxation of a slab in our DFT code, 5 runs (104 atoms): 69 to 305 s each on 16 vCPUs (AMD EPYC, Intel Xeon).", "rev-vdW-DF2 single point on a slab in our DFT code, with a search for lower electronic states, 3 runs (104 to 112 atoms): 40 to 680 s each on 16 vCPUs (AMD EPYC).", "a search for a fragment's poses with the learned potential PET-MAD (104 atoms): 757 s on 16 vCPUs (AMD EPYC).", "a search for a step's saddles with the learned potential PET-MAD, 2 runs (104 to 112 atoms): 642 to 2,207 s each on 16 vCPUs (AMD EPYC).", "a search for a fragment's poses among spectators with the learned potential PET-MAD (112 atoms): 1,007 s on 16 vCPUs (Intel Xeon).", "rev-vdW-DF2 search for a saddle and its ends in our DFT code, with the learned potential PET-MAD choosing the steps (112 atoms): 1,293 s on 16 vCPUs (Intel Xeon).", "r²SCAN+rVV10 single point on a slab in our DFT code, with a search for lower electronic states, 2 runs (104 to 112 atoms): 213 to 515 s each on 16 vCPUs (AMD EPYC, Intel Xeon).", "optB88-vdW single point on a slab in our DFT code, with a search for lower electronic states, 2 runs (104 to 112 atoms): 60 to 201 s each on 16 vCPUs (AMD EPYC, Intel Xeon).", "RPBE single point on a slab in our DFT code, with a search for lower electronic states, 2 runs (104 to 112 atoms): 47 to 178 s each on 16 vCPUs (AMD EPYC, Intel Xeon).", "rev-vdW-DF2 force constants of an adsorbate by finite differences in our DFT code, 2 runs (112 atoms): 574 to 593 s each on 16 vCPUs (AMD EPYC)."]}